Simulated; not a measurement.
{"formula": "Ga3AlP4", "space_group": "P-43m", "property": "point defect", "of": {"defect": "P on Al's site"}, "method": {"name": "r²SCAN supercell at one k-point, searched from several starting structures in PBEsol, corrected for its size, and set against HSE06's band edges, with the energies of the states that are stable or nearly so from a larger supercell of 96 atoms", "program": "VASP 6.6.1, with our DFT code for the band edges and the permittivity, and pydefect 0.10.1 for the correction", "known_error": "This sort of defect wasn't checked systematically, but donors' levels deeper than 0.1 eV were 0.4 eV from measured ones on average, and anion vacancies' 0.6 eV; formation energies were 0.5 eV off for Schottky and Frenkel pairs, nearly all in halides, and a like calculation of neutral oxygen vacancies was 0.8 eV off; those tests had no larger supercell."}, "notes": ["The remaining notes are on the crystal's structure and ground state.", "The gap in r²SCAN is typically 20 to 30% too narrow, by our tests."], "caution": "Some of these results are doubtful; see the notes after them.", "structure": {"cell": {"a": 5.46}, "sites": [["Ga", "3c", 0, 0.5, 0.5], ["Al", "1a", 0, 0, 0], ["P", "4e", 0.25, 0.25, 0.25]], "relaxed_in": "r²SCAN", "starting_structure": "an ordered model of a disordered alloy, made by putting other elements into a structure from the Materials Project or the Crystallography Open Database and relaxing it with the learned potential PET-OMat"}, "values": {"host_band_gap_eV": 2.29, "stable_charges": [2, 1, 0, -1], "transition_levels": [{"charges": "+2/+1", "above_valence_band_eV": 1.17, "below_conduction_band_eV": 1.12}, {"charges": "+1/0", "above_valence_band_eV": 1.41, "below_conduction_band_eV": 0.89}, {"charges": "0/-1", "above_valence_band_eV": 2.09, "below_conduction_band_eV": 0.21}], "formation_energy_with_fermi_level_at_valence_band_top_eV": {"+2": -0.41, "+1": 0.76, "0": 2.17, "-1": 4.26, "-2": 6.93}, "formation_energy_with_fermi_level_in_mid_gap_eV": 1.89, "growth_for_these_energies": {"favours_the_defect": "most", "chemical_potentials_from_elements_at_0_K_eV": {"P": 0.0, "Al": -1.49}, "in_equilibrium_with": ["elemental P", "solid GaP from the Materials Project"]}, "opposite_growth": {"chemical_potentials_from_elements_at_0_K_eV": {"P": -1.05, "Al": -0.44}, "in_equilibrium_with": ["elemental Ga", "solid AlP from the Materials Project"], "adds_to_formation_energy_eV": 2.1}, "unpaired_electrons": {"+2": 0, "+1": 1, "0": 0, "-1": 1}, "capture_of_a_carrier": {"charge_before": 1, "captures": "hole", "zero_phonon_line_eV": 1.17, "relaxation_energy_eV": 0.23, "mean_phonon_energy_meV": 36, "huang_rhys_factor": 6.3, "classical_barrier_to_nonradiative_capture_eV": 0.98, "emission_peak_if_radiative_eV": 0.94, "emission_width_at_300_K_eV": 0.27}}, "ground_state": {"method": "r²SCAN", "program": "our DFT code", "energy_above_hull_meV_per_atom": 3, "magnetic_order": "none"}, "notes_on_the_results": {"notes": ["Charges from +2 to −2 were calculated, in a supercell of 48 atoms whose images lie 9.5 Å apart. There, at one mean-value k-point, away from Γ, VASP relaxed 18 defect structures with PBEsol, and then, with r²SCAN, the best at each charge that the defect held. A relaxation stops, often at its first step in the second functional, once it is predicted to gain under 4 meV more in the first or 8 meV in the second, and that gain is counted. One that runs out of steps may have up to 50 meV left. The size correction (after Kumagai and Oba) uses a static permittivity of 10.9.", "Aligned by the mean electrostatic potential, HSE06's valence-band top lies 0.27 eV below r²SCAN's, and its conduction-band bottom 0.13 eV above r²SCAN's, whose gap is 1.89 eV with the supercell's settings. Unless it is said below, a deep level stays put while those edges move, so its depth changes by that edge's shift.", "With r²SCAN, VASP also relaxed the states that are stable or nearly so in a larger supercell, of 96 atoms whose images lie 13.4 Å apart, and corrected them likewise. That changed their energies by +0.05 eV at +2, +0.01 eV at +1, −0.01 eV at 0, +0.06 eV at −1 and +0.34 eV at −2. The results include those changes, while the structures, the relaxation that follows a capture and any other state's energy are the first cell's. Counting from the valence-band top, the first cell alone gave (+2/+1) at 1.21 eV; (+1/0) at 1.43 eV; (0/−1) at 2.02 eV.", "At a charge of +2, it has 4 P at 2.25 Å, where Al had 4 P at 2.36 Å. At a charge of +1, with one unpaired electron and 82% of the atoms' spin on five P, it has 4 P at 2.31 to 2.34 Å, where Al had 4 P at 2.36 Å. At a charge of 0, it has 3 P at 2.22 Å, where Al had 4 P at 2.36 Å, and lies 1.2 Å off the site. At a charge of −1, with one unpaired electron and 58% of the atoms' spin on two P, it has 3 P at 2.25 to 2.36 Å, where Al had 4 P at 2.36 Å, and lies 1.0 Å off the site.", "These energies put the crystal 3 meV per atom above its competing phases of other formulas, which is within the functional's error, so it is taken as level with them, which narrows the chemical potentials' range or fixes them.", "At a charge of +1 the defect can capture a hole from the valence-band top, which frees 1.17 eV. The atoms then move, by 1.3 amu^½ Å in mass-weighted distance, and give 0.23 eV to phonons, so the emission peaks at 0.94 eV. Of that relaxation, 0.05 eV is the correction for the cell's size, mostly for the ions' polarisation beyond it. The motion and its forces are only those within the cell. By the forces that set off that motion, the phonons' mean energy is 36 meV, and so the Huang–Rhys factor is 6.3. That makes the band 0.21 eV wide at half its height in the cold, and 0.27 eV at 300 K. The two states' parabolas cross 0.98 eV up, which is the classical barrier to capture without light. Any error in HSE06's gap passes into these energies. Stiff modes rule the phonons' mean energy, so the Huang–Rhys factor is a lower bound. In our tests in GaN, this method's emission peaks were 0.15 to 0.9 eV too low.", "With the Fermi level less than 0.20 eV above the valence-band top its energy is below zero, so it would form until it had pushed the Fermi level back.", "The charge +1 is stable by only 0.12 eV, which is within this method's error, so it may not be stable at all. Only the nearest neighbours are listed, so longer bonds may be left out."]}, "run_times": {"this_property": ["Our DFT code, r²SCAN single point (8 atoms, 54 k-points): 4 s on 4 vCPUs (AMD EPYC).", "Our DFT code, HSE06 single point with band energies (8 atoms, 54 k-points, bands at 2 k-points): 17 s on 16 vCPUs (AMD EPYC).", "Our DFT code, r²SCAN single point with band energies (8 atoms, 108 k-points, bands at 4 k-points): 5 s on 4 vCPUs (AMD EPYC).", "Our DFT code, r²SCAN DFPT Γ-point phonons, permittivity and Born charges with their ground state (8 atoms, 5×5×5 k-mesh, 5×5×5 k-mesh for the density and further k-points of its own for the field's response): 19 s on 16 vCPUs (AMD EPYC).", "pydefect, finite-size charge corrections, 23 runs: 1 to 3 s each on 4 vCPUs (AMD EPYC), summing to 50 s.", "Its runs, timed or not, include those on the perfect crystal, and any on an element, but not those behind its hull of competing phases."]}}